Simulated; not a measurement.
{"reaction": "Cr(iPr-amd)3 + H2O → Cr(OH)(iPr-amd)2 + HiPr-amd", "what": "Exchange of iPr-amd in tris(N,N'-diisopropylacetamidinato)chromium with H2O, in the gas", "ligands": {"iPr-amd": "N,N'-diisopropylacetamidinato", "OH": "hydroxo"}, "about": "Each species is calculated as one uncharged molecule in vacuum, in its lowest form found, whatever its form in a real solid, liquid or vapour. Molecules are chosen to fill series, and some have never been made.", "series": ["Exchange of iPr-amd in M(iPr-amd)3 with H2O, in the gas", "Exchange of X in CrX3 with H2O, in the gas"], "method": {"program": "The DFT code, in Gaussian basis sets, with all electrons and scalar relativity (X2C).", "structures": "Shapes, conformers and spins were searched with the learned potential OrbMol-v2. The lowest few of each spin were then relaxed in PBE0-D3(BJ), which also gave the harmonic vibrations. That used x2c-TZVPPall on C and H, and the energies' basis on other atoms.", "energies": "Single points on those structures, each with a search for lower electronic states, in x2c-TZVPPall (quadruple zeta from K on) with added diffuse functions, and with no counterpoise correction. Open shells are unrestricted, and so is a singlet where that lowers it. Each species has the spin that is lowest in ωB97M-V, which is the main method. ωB97M(2) is a double hybrid. Its second-order term can fail badly for a partly filled d shell, above all in the first row.", "thermal_terms": "An ideal gas at 1 bar, of rigid rotors with PBE0-D3(BJ)'s unscaled harmonic vibrations. The entropy of modes under about 100 cm⁻¹ is damped by Grimme's formula. Only one conformer counts, so entropies and free energies of floppy molecules are rough. All the methods share these terms, and the spin–orbit shift.", "charges_and_bond_orders": "Intrinsic charges and spin populations come from the DFT code's own form of intrinsic atomic orbitals, and bond orders are Wiberg–Mayer indices in similar orbitals.", "spin_orbit_coupling": "Only degenerate radicals' first-order lowering is counted, from their PBE0 orbitals, or for a free atom from the DFT code's built-in PBE atom."}, "check_against_measurements": "This reaction counts as unchecked, as the check had too few cases like it. On 30 measured exchange enthalpies (nearly all the mean, per ligand, of replacing all of a centre's halides, methyls or hydrides with HF or water), ωB97M-V is off by a mean of 5 kJ/mol (11%), and passes the marks that were set beforehand.", "check_of_the_search": "Of 139 random reactions that were searched again, with 2.5 times the effort and other random starts, 0 of 263 species and 2 of 32 saddles came out over 4 kJ/mol lower. The largest fall in a barrier was 41 kJ/mol (13%). The reaction enthalpies moved by a mean of 0.1 kJ/mol (0.04%). That leaves out 1 whose repeat hadn't ended.", "products_less_reactants": {"enthalpy_at_298_K_kJ_per_mol": {"ωB97M-V": 76.5, "PBE0-D3(BJ)": 56.3, "r²SCAN-D4": 59.9, "ωB97M(2)": 73.8}, "agreement": "The 4 values agree on its sign. They span 20 kJ/mol, or 26% of ωB97M-V's.", "its_parts_kJ_per_mol": {"ωB97M-V electronic energy": 77.7, "spin–orbit shift": 0.0, "PBE0-D3(BJ) zero-point energy": -0.2, "heating to 298 K": -1.0}, "PBE0-D3(BJ)_entropy_at_298_K_J_per_mol_K": 107, "ωB97M-V_Gibbs_energy_at_1_bar_kJ_per_mol": {"298 K": 45, "500 K": 25, "700 K": 7}, "D3(BJ)_dispersion's_part_of_PBE0's_value_kJ_per_mol": 53.3}, "barrier": {"path": "One step, in the reactant's spin, in which one molecule of the co-reactant binds to the centre, and passes a hydrogen to the leaving ligand's donor atom. No other mechanism was searched, and one may be faster. Any complex of the two reactants isn't calculated here. Where a Lewis acid meets a base such as NH3 or H2O, the barrier from their complex can be higher by 100 kJ/mol or more.", "search": "It's the lowest found in 48 tries with the learned potential OrbMol-v2, refined in PBE0-D3(BJ). Only the potential's own saddle, which lies close by, was followed downhill to both sides.", "check_against_measurements": "This kind of step is unchecked, as the check had no such case. A check on 9 measured activation energies (of β-hydride elimination from alkyls of B, Al and Ga, and of the decay of SiH4, Si2H6 and GeH4) missed its marks, as only 5 gave a saddle in PBE0. With ωB97M-V added for such saddles, 9 of the same cases give one, and ωB97M-V is off by a mean of 10 kJ/mol (6.3%), and most on Si2H6, whose saddle lies under its products. Its changes between like molecules are 83% off, and too few are clear for a verdict.", "notes": ["In enthalpy the saddle lies below the separate products, so parting those takes more than this barrier."], "from_the_separate_reactants_to_the_saddle_without_tunnelling": {"enthalpy_at_298_K_kJ_per_mol": {"ωB97M-V": 60.9, "PBE0-D3(BJ)": 48.8, "r²SCAN-D4": 52.6, "ωB97M(2)": 65.2}, "agreement": "The 4 values agree on its sign. They span 16 kJ/mol, or 27% of ωB97M-V's.", "its_parts_kJ_per_mol": {"ωB97M-V electronic energy": 55.2, "spin–orbit shift": 0.0, "PBE0-D3(BJ) zero-point energy": 12.5, "heating to 298 K": -6.8}, "PBE0-D3(BJ)_entropy_at_298_K_J_per_mol_K": -166, "ωB97M-V_Gibbs_energy_at_1_bar_kJ_per_mol": {"298 K": 110, "500 K": 143, "700 K": 176}, "D3(BJ)_dispersion's_part_of_PBE0's_value_kJ_per_mol": -24.3}, "saddle_in_PBE0-D3(BJ)": {"imaginary_wavenumber_cm⁻¹": 139, "breaking": [{"bond": "O–H", "length_Å": 1.001, "order": 0.67}, {"bond": "Cr–N", "length_Å": 2.758, "order": 0.08}], "forming": [{"bond": "N–H", "length_Å": 1.645, "order": 0.19}, {"bond": "Cr–O", "length_Å": 2.678, "order": 0.1}], "moving_hydrogen's_intrinsic_charge_e": 0.34, "centre's_intrinsic_charge_e": 1.38, "atoms_Å": "Cr 0.000 0.000 0.000; C -3.658 0.541 0.618; C -3.129 -0.832 0.992; C -3.218 -1.040 2.501; N -1.785 -1.003 0.490; C -1.284 -2.163 0.109; C -1.997 -3.478 0.216; N -0.053 -2.042 -0.374; C 0.664 -3.192 -0.886; C 2.157 -3.098 -0.630; C 0.407 -3.409 -2.374; H -4.674 0.673 0.992; H -3.669 0.672 -0.465; H -3.025 1.315 1.052; H -3.788 -1.569 0.515; H -2.650 -0.269 3.025; H -2.824 -2.018 2.789; H -4.256 -0.984 2.839; H -3.013 -3.360 0.582; H -2.030 -3.981 -0.751; H -1.463 -4.135 0.905; H 0.310 -4.088 -0.359; H 2.371 -3.002 0.431; H 2.574 -2.229 -1.136; H 2.656 -3.991 -1.012; H -0.659 -3.494 -2.591; H 0.901 -4.321 -2.720; H 0.802 -2.571 -2.950; C -1.243 3.071 2.413; C -0.171 3.032 1.330; C 1.210 2.907 1.953; N -0.398 1.958 0.388; C -1.035 2.100 -0.747; C -1.755 3.346 -1.157; N -0.949 0.996 -1.491; C -1.775 0.789 -2.664; C -1.232 1.516 -3.891; C -1.934 -0.689 -2.957; H -1.042 3.879 3.120; H -2.236 3.235 1.987; H -1.247 2.123 2.951; H -0.199 3.982 0.781; H 1.982 2.858 1.186; H 1.410 3.766 2.598; H 1.275 2.002 2.555; H -2.172 3.854 -0.290; H -2.559 3.129 -1.857; H -1.059 4.031 -1.648; H -2.782 1.184 -2.464; H -1.104 2.583 -3.706; H -0.263 1.110 -4.182; H -1.918 1.398 -4.734; H -2.381 -1.206 -2.110; H -0.965 -1.145 -3.157; H -2.568 -0.833 -3.834; C 3.540 -0.307 3.594; C 2.978 -1.281 2.564; C 2.109 -2.326 3.255; N 2.205 -0.592 1.548; C 2.758 -0.095 0.470; C 4.253 -0.084 0.264; N 1.946 0.393 -0.471; C 2.493 0.979 -1.684; C 2.045 2.418 -1.907; C 2.175 0.115 -2.898; H 4.199 0.427 3.126; H 4.102 -0.831 4.371; H 2.721 0.237 4.070; H 3.814 -1.829 2.110; H 1.317 -1.849 3.836; H 1.643 -2.990 2.524; H 2.710 -2.931 3.937; H 4.776 -0.553 1.091; H 4.617 0.941 0.184; H 4.530 -0.606 -0.653; H 3.580 1.016 -1.600; H 0.983 2.465 -2.135; H 2.239 3.029 -1.025; H 2.592 2.849 -2.750; H 2.673 -0.853 -2.831; H 1.101 -0.062 -2.956; H 2.498 0.600 -3.822; O -0.114 -0.025 2.675; H 0.796 -0.250 2.325; H -0.599 -0.851 2.670"}}, "repeat_with_ωB97M-V's_structures": {"barrier": {"enthalpy_at_298_K_kJ_per_mol": {"ωB97M-V": 59.4, "PBE0-D3(BJ)": 56.8, "r²SCAN-D4": 52.2, "ωB97M(2)": 63.7}, "change_from_the_first_kJ_per_mol": {"ωB97M-V electronic energy": -0.6, "zero-point energy": -1.3}}}, "rates": {"method": "Transition-state theory for this one path, with no tunnelling or recrossing, for a free precursor molecule in 100 Pa of the co-reactant. It's capped where the step or its reverse would outrun the collisions of hard spheres 5 Å across. Where the two bind by over about 90 kJ/mol, most of the precursor can be held as their complex, and reacts more slowly than this. It's the forward rate alone, in the high-pressure limit, so a small molecule at a reactor's pressure can be far slower, and a surface far faster. The rates aren't checked against measurements, and an error of 10 kJ/mol changes one 8-fold at 300 °C. The methods share their entropies, whose error can be tenfold too, and isn't in the spread.", "200 °C": {"log10_of_the_rate_per_s": {"ωB97M-V": -5.3, "PBE0-D3(BJ)": -4.0, "r²SCAN-D4": -4.4, "ωB97M(2)": -5.8}, "spread_across_methods_in_powers_of_ten": 1.8, "in_ωB97M-V": {"set_by": "the saddle", "ΔH_kJ_per_mol": 60, "log10_of_the_prefactor_of_exp(−ΔH/RT)_per_s": 1.3}}, "300 °C": {"log10_of_the_rate_per_s": {"ωB97M-V": -4.1, "PBE0-D3(BJ)": -3.0, "r²SCAN-D4": -3.3, "ωB97M(2)": -4.5}, "spread_across_methods_in_powers_of_ten": 1.5, "in_ωB97M-V": {"set_by": "the saddle", "ΔH_kJ_per_mol": 60, "log10_of_the_prefactor_of_exp(−ΔH/RT)_per_s": 1.4}}, "400 °C": {"log10_of_the_rate_per_s": {"ωB97M-V": -3.1, "PBE0-D3(BJ)": -2.2, "r²SCAN-D4": -2.5, "ωB97M(2)": -3.5}, "spread_across_methods_in_powers_of_ten": 1.3, "in_ωB97M-V": {"set_by": "the saddle", "ΔH_kJ_per_mol": 60, "log10_of_the_prefactor_of_exp(−ΔH/RT)_per_s": 1.5}}}, "species": [{"species": "Cr(iPr-amd)3", "name": "tris(N,N'-diisopropylacetamidinato)chromium", "formula": "C24H51CrN6", "spin": "quartet", "⟨S²⟩_in_ωB97M-V": 3.774, "spins_tried": ["doublet", "quartet"], "starts_relaxed": {"by the learned potential": 70, "by DFT, until clearly higher": 3}, "in_PBE0-D3(BJ)": {"bonds_to_the_centre": [{"ligand": "iPr-amd", "count": 1, "binds": "by 2 of its 2 possible donor atoms", "distances_Å": {"Cr–N": [2.069, 2.077]}, "sum_of_those_bonds'_orders": 0.8, "ligand's_intrinsic_charge_e": -0.47}, {"ligand": "iPr-amd", "count": 2, "binds": "by 2 of its 2 possible donor atoms", "distances_Å": {"Cr–N": [2.04, 2.072]}, "sum_of_those_bonds'_orders": 0.84, "ligand's_intrinsic_charge_e": -0.44}], "angles_degrees": {"N–Cr–N": [64, 92, 93, 100, 102, 107, 157, 164]}, "centre's_charge_e": {"intrinsic": 1.34, "Bader": 1.78}, "centre's_intrinsic_spin_population": 3.03, "dipole_moment_D": 0.1, "highest_filled_level_eV": -5.2, "orbital_gap_eV": 4.96, "zero_point_energy_kJ_per_mol": 1932.8, "entropy_at_298_K_J_per_mol_K": 954, "strongest_harmonic_infrared_bands_[cm⁻¹,km/mol]": [[1262, 239], [1463, 206], [1588, 460], [1596, 832], [3131, 322]], "atoms_Å": "Cr 0.000 0.000 0.000; C -3.594 0.449 0.950; C -2.923 -0.838 1.408; C -2.796 -0.870 2.926; N -1.646 -1.014 0.758; C -1.238 -2.155 0.230; C -1.928 -3.477 0.401; N -0.118 -2.014 -0.459; C 0.606 -3.139 -1.003; C 2.084 -3.067 -0.650; C 0.419 -3.249 -2.512; H -4.568 0.561 1.430; H -3.737 0.449 -0.131; H -2.979 1.310 1.209; H -3.594 -1.655 1.117; H -2.134 -0.072 3.267; H -2.381 -1.821 3.262; H -3.770 -0.732 3.401; H -2.885 -3.379 0.904; H -2.087 -3.960 -0.564; H -1.305 -4.143 1.003; H 0.218 -4.065 -0.560; H 2.226 -3.042 0.431; H 2.528 -2.164 -1.070; H 2.615 -3.933 -1.051; H -0.635 -3.374 -2.767; H 0.972 -4.102 -2.912; H 0.781 -2.346 -3.005; C -0.780 2.520 2.810; C -0.209 2.949 1.465; C 1.276 3.259 1.592; N -0.444 1.935 0.470; C -1.174 2.097 -0.615; C -1.932 3.355 -0.919; N -1.164 1.017 -1.380; C -2.021 0.857 -2.532; C -1.440 1.510 -3.781; C -2.281 -0.617 -2.778; H -0.540 3.248 3.589; H -1.864 2.412 2.765; H -0.358 1.556 3.096; H -0.716 3.875 1.166; H 1.677 3.634 0.650; H 1.450 4.011 2.365; H 1.822 2.354 1.858; H -2.546 3.650 -0.067; H -2.578 3.237 -1.785; H -1.236 4.172 -1.124; H -2.995 1.326 -2.332; H -1.247 2.572 -3.625; H -0.493 1.037 -4.050; H -2.125 1.407 -4.627; H -2.738 -1.081 -1.904; H -1.344 -1.136 -2.976; H -2.943 -0.753 -3.636; C 2.347 0.032 3.633; C 1.961 -0.968 2.548; C 0.838 -1.866 3.033; N 1.574 -0.321 1.316; C 2.448 0.079 0.406; C 3.937 0.072 0.587; N 1.855 0.477 -0.702; C 2.535 1.020 -1.849; C 2.049 2.430 -2.157; C 2.348 0.116 -3.060; H 3.155 0.687 3.304; H 2.674 -0.485 4.539; H 1.493 0.662 3.889; H 2.832 -1.614 2.365; H -0.060 -1.278 3.222; H 0.592 -2.617 2.282; H 1.124 -2.373 3.957; H 4.228 -0.423 1.510; H 4.316 1.096 0.617; H 4.424 -0.436 -0.246; H 3.610 1.079 -1.640; H 0.975 2.419 -2.340; H 2.247 3.100 -1.321; H 2.550 2.826 -3.043; H 2.792 -0.866 -2.892; H 1.282 -0.026 -3.250; H 2.804 0.552 -3.951"}}, {"species": "H2O", "name": "water", "formula": "H2O", "smiles": "O", "spin": "singlet"}, {"species": "Cr(OH)(iPr-amd)2", "name": "bis(N,N'-diisopropylacetamidinato)(hydroxo)chromium", "formula": "C16H35CrN4O", "spin": "quartet", "⟨S²⟩_in_ωB97M-V": 3.774, "spins_tried": ["doublet", "quartet"], "starts_relaxed": {"by the learned potential": 58, "by DFT, until clearly higher": 3}, "in_PBE0-D3(BJ)": {"bonds_to_the_centre": [{"ligand": "OH", "count": 1, "distances_Å": {"Cr–O": 1.837}, "bond_order": 0.73, "relaxed_force_constant_N_per_m": 281, "ligand's_intrinsic_charge_e": -0.55}, {"ligand": "iPr-amd", "count": 1, "binds": "by 2 of its 2 possible donor atoms", "distances_Å": {"Cr–N": [1.99, 2.055]}, "sum_of_those_bonds'_orders": 0.93, "ligand's_intrinsic_charge_e": -0.39}, {"ligand": "iPr-amd", "count": 1, "binds": "by 2 of its 2 possible donor atoms", "distances_Å": {"Cr–N": [2.026, 2.05]}, "sum_of_those_bonds'_orders": 0.86, "ligand's_intrinsic_charge_e": -0.43}], "angles_degrees": {"N–Cr–N": [65, 95, 104, 107, 167], "N–Cr–O": [96, 98, 122, 143]}, "centre's_charge_e": {"intrinsic": 1.37, "Bader": 1.77}, "centre's_intrinsic_spin_population": 2.99, "dipole_moment_D": 3.23, "highest_filled_level_eV": -5.29, "orbital_gap_eV": 4.44, "zero_point_energy_kJ_per_mol": 1319.8, "entropy_at_298_K_J_per_mol_K": 783, "strongest_harmonic_infrared_bands_[cm⁻¹,km/mol]": [[1461, 153], [1579, 348], [1587, 680], [3124, 167], [3132, 200]], "atoms_Å": "Cr 0.000 0.000 0.000; O 0.426 0.420 1.737; H 0.085 -0.161 2.417; C -3.124 -1.341 1.395; C -2.034 -2.369 1.152; C -1.506 -2.922 2.472; N -0.984 -1.765 0.373; C -0.125 -2.418 -0.389; C -0.139 -3.892 -0.649; N 0.756 -1.592 -0.925; C 1.865 -1.972 -1.759; C 2.017 -0.986 -2.907; C 3.148 -2.062 -0.940; H -3.548 -0.996 0.452; H -3.929 -1.759 2.003; H -2.714 -0.473 1.918; H -2.484 -3.201 0.592; H -1.089 -2.115 3.080; H -2.303 -3.400 3.046; H -0.715 -3.655 2.305; H -0.947 -4.386 -0.117; H 0.806 -4.342 -0.339; H -0.258 -4.084 -1.718; H 1.664 -2.961 -2.189; H 2.192 0.016 -2.512; H 2.856 -1.263 -3.547; H 1.110 -0.954 -3.512; H 3.048 -2.797 -0.139; H 3.364 -1.096 -0.480; H 3.996 -2.346 -1.566; C 3.074 1.969 0.116; C 1.838 2.644 -0.456; C 1.240 3.622 0.549; N 0.877 1.633 -0.817; C -0.064 1.748 -1.739; C -0.147 2.848 -2.752; N -0.920 0.742 -1.675; C -2.029 0.564 -2.576; C -2.234 -0.916 -2.855; C -3.300 1.190 -2.013; H 2.795 1.371 0.985; H 3.814 2.711 0.424; H 3.534 1.313 -0.625; H 2.145 3.202 -1.351; H 1.969 4.382 0.842; H 0.368 4.129 0.128; H 0.920 3.075 1.438; H -1.159 3.250 -2.804; H 0.538 3.659 -2.521; H 0.103 2.458 -3.742; H -1.803 1.055 -3.531; H -1.334 -1.357 -3.286; H -3.065 -1.070 -3.546; H -2.452 -1.444 -1.925; H -3.553 0.726 -1.057; H -4.143 1.057 -2.695; H -3.167 2.259 -1.836"}}, {"species": "HiPr-amd", "name": "N,N'-diisopropylacetamidine", "formula": "C8H18N2", "smiles": "CC(=NC(C)C)NC(C)C", "spin": "singlet"}], "run_times": ["search over shapes, conformers and spins, with the learned potential OrbMol-v2, 4 runs (3 to 82 atoms): 13 to 1,835 s each on 4 vCPUs (AMD EPYC, Intel Xeon).", "PBE0-D3(BJ) relaxations and vibrations, in the DFT code (82 atoms): 318 s on one H200.", "single points in four functionals, with PBE0's charges and bond orders, in the DFT code, 2 runs (82 to 85 atoms): 92 to 120 s each on one H200.", "PBE0-D3(BJ) relaxations and vibrations, in the DFT code (3 atoms): 7 s on 4 vCPUs (AMD EPYC).", "single points in four functionals, with PBE0's charges and bond orders, in the DFT code, 2 runs (3 atoms): 9 to 13 s each on 4 vCPUs (AMD EPYC).", "PBE0-D3(BJ) relaxations and vibrations, in the DFT code (57 atoms): 3,340 s on 32 vCPUs (Intel Xeon).", "single points in four functionals, with PBE0's charges and bond orders, in the DFT code (57 atoms): 995 s on 32 vCPUs (Intel Xeon).", "PBE0-D3(BJ) relaxations and vibrations, in the DFT code (28 atoms): 95 s on 16 vCPUs (AMD EPYC).", "single points in four functionals, with PBE0's charges and bond orders, in the DFT code (28 atoms): 60 s on 16 vCPUs (AMD EPYC).", "search for the saddle point, with the learned potential OrbMol-v2 (85 atoms): 4,445 s on 4 vCPUs (Intel Xeon).", "PBE0-D3(BJ) saddle search and vibrations, in the DFT code (85 atoms): 168 s on one H200.", "ωB97M-V saddle search, relaxations and vibrations, in the DFT code (85 atoms): 553 s on one H100.", "single points in four functionals, with PBE0's charges and bond orders, in the DFT code, 2 runs (82 to 85 atoms): 98 to 127 s each on one H100."]}